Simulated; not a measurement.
{"formula": "AgAu2SnTe4", "space_group": "I-42m", "property": "Bader charges", "method": {"name": "r²SCAN+rVV10, with Bader's analysis of the density", "program": "our DFT code", "known_error": "In our tests on over 100 crystals, our DFT code's and VASP's mean charges of an element differed by 0.01 e in the median, and by about 0.3 e at most, in perchlorates, where our DFT code's match a calculation with all the electrons."}, "notes": ["A Bader charge is not an oxidation state: in a salt it's usually smaller, and in an alloy it also counts how the atoms share the space.", "Our own script averages the atoms' charges, and gives any maximum of the density on a bond between two like atoms of a non-metal or metalloid to those atoms.", "Electrons between the atoms, as in an electride, count as an atom's unless the density has a maximum there.", "The values leave out spin–orbit coupling."], "structure": {"cell": {"a": 6.302, "c": 12.692}, "sites": [["Ag", "2a", 0, 0, 0], ["Au", "4d", 0, 0.5, 0.25], ["Sn", "2b", 0, 0, 0.5], ["Te", "8i", 0.2456, 0.2456, 0.1303]], "relaxed_in": "r²SCAN+rVV10", "starting_structure": "a calculated one from the Alexandria database"}, "values": {"mean_charges_e": {"Ag": 0.11, "Au": -0.26, "Sn": 0.74, "Te": -0.08}, "mean_basin_volumes_Å3": {"Ag": 24.8, "Au": 28.9, "Sn": 27.2, "Te": 35.6}}, "ground_state": {"method": "r²SCAN+rVV10", "program": "our DFT code", "energy_above_hull_meV_per_atom": 89, "magnetic_order": "none"}, "run_times": {"this_property": ["Our DFT code, r²SCAN+rVV10 single point with Bader charges (8 atoms, 392 k-points): 51 s on 4 vCPUs (AMD EPYC)."]}}